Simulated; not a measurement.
{"formula": "BH3Se", "space_group": "Pmc2_1", "property": "spin–orbit splittings at the band edges", "method": {"name": "r²SCAN with spin–orbit coupling", "program": "dft", "known_error": "In our tests on 11 semiconductors with no atom heavier than tellurium, r²SCAN's split-off energies were typically 5% under the measured ones (in Carrier and Wei, arXiv:cond-mat/0403409), while its gaps are usually too narrow, and its spin splittings have had only one test against measurement (Sakano et al., arXiv:1205.3005)."}, "notes": ["The bands, and so the gap, were made self-consistent with spin–orbit coupling, with no atom moved.", "Coordinates of k are in the reciprocal axes of the conventional cell.", "The remaining notes are on the crystal's structure and ground state.", "The gap in r²SCAN+rVV10 is typically 20 to 30% too narrow, by our tests."], "structure": {"cell": {"a": 3.266, "b": 4.241, "c": 8.633}, "sites": [["B", "2a", 0, 0.1284, 0], ["H", "2a", 0, 0.1525, 0.4879], ["H", "2a", 0, 0.2808, 0.8829], ["H", "2b", 0.5, 0.0313, 0.244], ["Se", "2b", 0.5, 0.2851, 0.1279]], "relaxed_in": "r²SCAN+rVV10", "starting_structure": "a calculated one from the Alexandria database"}, "values": {"r²SCAN_gap_without_the_coupling_eV": 4.74, "r²SCAN_gap_with_the_coupling_eV": 4.71, "valence_top_at": "near k = (0.01, 0, 0)", "conduction_bottom_at": "near k = (0.4, 0, 0)", "valence_spin_splitting_meV": 12, "valence_spin_splitting_coefficient_α_eV_Å": 0.23, "conduction_spin_splitting_meV": 11}, "ground_state": {"method": "r²SCAN+rVV10", "program": "dft", "energy_above_hull_meV_per_atom": 0, "magnetic_order": "none"}, "notes_on_the_results": {"notes": ["Without the coupling, neither edge is a threefold level that lies clear of the other bands, so no split-off energy is given.", "Spins at the valence edge: the band's two branches lie 12 meV apart. The edge lies 0.027 Å⁻¹ from Γ, where time reversal makes them meet, and 3.8 meV higher than the band there. Near Γ they part by 2αk, with a linear coefficient α of 0.23 eV Å along [1 0 0] and next to nothing across it. The spins keep mostly to one axis, along [0 1 0]. Their component along it makes up 100% of their squared length, with each direction of k weighted by its splitting squared. Rashba's pattern makes up 46% of the spins' squared length, with the same weights.", "Spins at the conduction edge: the band's two branches lie 11 meV apart, with their spins along [0 1 0]. The edge is a valley away from the k-points at which time reversal makes them meet, so it has no linear coefficient. Of such points the band comes nearest to the edge at Γ, 30 meV higher, near which its branches part by 2αk, with α of 0.06 eV Å along [1 0 0], under 0.05 along [0 1 0], and next to nothing at right angles to both."]}, "run_times": {"this_property": ["r²SCAN single point, 2 runs (10 atoms): 5 s (80 k-points) and 11 s (288 k-points) on 4 vCPUs (AMD EPYC).", "r²SCAN single point with band energies, 3 runs (10 atoms, 80 k-points): from 5 s (bands at 43 k-points) to 9 s (bands at 115 k-points) on 4 vCPUs (AMD EPYC), summing to 19 s.", "r²SCAN+SOC single point with band energies (10 atoms, 80 k-points, with a search for the band edges over many further k-points): 9 s on 16 vCPUs (AMD EPYC).", "Together these used 4.7 vCPU-minutes."]}}